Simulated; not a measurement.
{"formula": "Ca2RhSn6", "space_group": "Amm2", "property": "Mössbauer parameters", "of": {"nucleus": "119Sn"}, "method": {"name": "r²SCAN", "program": "dft", "known_error": "In our tests its isomer shifts missed 27 measured ones by 0.12 mm/s on average, and its splittings were typically a quarter off, and too large for tin(II)."}, "notes": ["The parameters are for atoms at rest. Velocities are for the γ ray of 23.87 keV. The splitting has the sign of eQVzz, for the excited level's tabulated quadrupole moment Q of −132 mb (Stone, IAEA, INDC(NDS)-0833, 2021). A site's number counts its element's sites in the structure's order.", "The isomer shift is against CaSnO₃ or SnO₂, from the density at the nucleus by a straight line that is fitted to the measured shifts of 27 sites. How well it ranks similar crystals hasn't been tested.", "Spin–orbit coupling is left out, which can move the gradients at and beside Sn. In our tests it moved some heavy elements' by next to nothing, and Bi's in Bi₂Se₃ by over half.", "The remaining notes are on the crystal's structure and ground state.", "r²SCAN puts grey tin, the reference for Sn, about 0.1 eV per atom too far below white tin, the metal (against the real difference in Mehl et al., arXiv:2010.07168). So a metal's formation energy can be about 0.1 eV too high for each Sn atom, as our fit to measured intermetallics also finds, with a wide scatter. That changes its energy above the hull only where elemental Sn is a competing phase."], "values": {"sites": {"Sn1": {"isomer_shift_mm_per_s": 1.97, "quadrupole_splitting_mm_per_s": -1.58, "Vzz_1e21_V_per_m2": 19.0, "asymmetry": 0.1, "Vzz_axis": "along b"}, "Sn2": {"isomer_shift_mm_per_s": 2.35, "quadrupole_splitting_mm_per_s": 0.96, "Vzz_1e21_V_per_m2": -11.4, "asymmetry": 0.33, "Vzz_axis": "along c (towards a neighbouring Sn)"}, "Sn3": {"isomer_shift_mm_per_s": 2.01, "quadrupole_splitting_mm_per_s": -1.46, "Vzz_1e21_V_per_m2": 17.5, "asymmetry": 0.16, "Vzz_axis": "along a"}, "Sn4": {"isomer_shift_mm_per_s": 2.34, "quadrupole_splitting_mm_per_s": 0.96, "Vzz_1e21_V_per_m2": -11.0, "asymmetry": 0.59, "Vzz_axis": "along c (towards a neighbouring Sn)"}, "Sn5": {"isomer_shift_mm_per_s": 1.92, "quadrupole_splitting_mm_per_s": 0.65, "Vzz_1e21_V_per_m2": -7.81, "asymmetry": 0.15, "Vzz_axis": "along c (towards a neighbouring Rh)"}, "Sn6": {"isomer_shift_mm_per_s": 2.26, "quadrupole_splitting_mm_per_s": 0.47, "Vzz_1e21_V_per_m2": -5.62, "asymmetry": 0.22, "Vzz_axis": "along a"}}, "mean_isomer_shift_mm_per_s": 2.14}, "structure": {"cell": {"a": 4.488, "b": 4.403, "c": 24.456}, "sites": [["Ca", "2a", 0, 0, 0], ["Ca", "2a", 0, 0, 0.3355], ["Rh", "2b", 0.5, 0, 0.5543], ["Sn", "2a", 0, 0, 0.6112], ["Sn", "2a", 0, 0, 0.7293], ["Sn", "2b", 0.5, 0, 0.1127], ["Sn", "2b", 0.5, 0, 0.2313], ["Sn", "2b", 0.5, 0, 0.449], ["Sn", "2b", 0.5, 0, 0.8752]], "relaxed_in": "r²SCAN", "starting_structure": "a calculated one from the Alexandria database"}, "ground_state": {"method": "r²SCAN", "program": "dft", "energy_above_hull_meV_per_atom": 84, "magnetic_order": "none"}, "notes_on_the_results": {"notes": ["By Löwdin's projections, Sn1's valence shell holds 1.40 s and 2.62 p electrons, of which the p orbital along the axis of Vzz holds 0.80 electrons, and the two across it 0.91 each on average; Sn2's valence shell holds 1.51 s and 2.57 p electrons, of which the p orbital along the axis of Vzz holds 0.94 electrons, and the two across it 0.81 each on average; Sn3's valence shell holds 1.41 s and 2.57 p electrons, of which the p orbital along the axis of Vzz holds 0.79 electrons, and the two across it 0.89 each on average. These counts move charge from anions to cations, so they compare only between sites with like neighbours, and to about 0.03 electron. In our tests an imbalance of under 0.2 electron followed the gradient poorly. In a few test crystals an s electron was worth about +3.6 mm/s of shift, and a p electron −0.4."]}, "run_times": {"this_property": ["r²SCAN single point with electric field gradients, 2 runs (9 atoms): 15 s (800 k-points) and 25 s (1,760 k-points) on 16 vCPUs (AMD EPYC).", "r²SCAN single point (9 atoms, 432 k-points): 1.9 min on 4 vCPUs (Intel Xeon).", "Together these used 18 vCPU-minutes."]}}